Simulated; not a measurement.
{"formula": "CoNiIr", "space_group": "Imm2", "property": "Mössbauer parameters", "of": {"nucleus": "193Ir"}, "method": {"name": "r²SCAN", "program": "dft", "known_error": "These runs use the DFT code's usual PAW data, as the ground state did."}, "notes": ["The hyperfine field rests on the calculated magnetic order, leaves out its orbital and dipolar parts, which can be as large, and isn't given as a value. It has hardly been tested at this nucleus, and may be several times off.", "Spin–orbit coupling is left out, which can move the gradients at and beside Ir. In our tests it moved some heavy elements' by next to nothing, and Bi's in Bi₂Se₃ by over half.", "The gradients are those of the magnetic state, whose order, uneven filling of the orbitals or slight distortion can give a site a gradient or an asymmetry that the structure's symmetry forbids.", "The remaining notes are on the crystal's structure and ground state.", "r²SCAN puts the magnetic metals Cr, Fe and Co too low in energy beside many of their compounds, so one that has been made can seem unstable, most of all where that element is among its competing phases.", "The magnetic orders were compared without spin–orbit coupling, which is strong on Ir, and can change which is lowest.", "r²SCAN can give a metal moments that are too large, or that the real one lacks, and can choose the wrong order."], "structure": {"cell": {"a": 2.596, "b": 3.648, "c": 7.671}, "sites": [["Co", "2a", 0, 0, 0], ["Ni", "2a", 0, 0, 0.335], ["Ir", "2a", 0, 0, 0.6669]], "relaxed_in": "r²SCAN", "starting_structure": "a calculated one from the Alexandria database"}, "values": {"sites": {"Ir": {"isomer_shift_mm_per_s": 0.8, "quadrupole_splitting_mm_per_s": -0.8, "Vzz_1e21_V_per_m2": -5.07, "asymmetry": 0.38, "Vzz_axis": "along a (towards a neighbouring Ir)", "contact_hyperfine_field_T": null}}}, "ground_state": {"method": "r²SCAN", "program": "dft", "energy_above_hull_meV_per_atom": 63, "magnetic_order": "ferromagnetic"}, "notes_on_the_results": {"notes": ["The parameters are for atoms at rest. Velocities are for the γ ray of 73 keV. The splitting has the sign of eQVzz, for the ground level's tabulated quadrupole moment Q of +751 mb (Stone, IAEA, INDC(NDS)-0833, 2021).", "At Ir the calculation gives a contact hyperfine field of −67.3 T, counted as positive along the crystal's net spin moment.", "By Löwdin's projections in the DFT code, Ir's d orbitals hold 8.07 electrons, and dxy + dx²−y² − (dxz + dyz)/2 − dz² is +0.13, with z along the axis of Vzz. These counts move charge from anions to cations, so they compare only between sites with like neighbours, and to about 0.03 electron. A positive imbalance makes Vzz more positive, but uneven p orbitals, which aren't counted, often outweigh it.", "The isomer shift is against Ir metal, from the density at the nucleus by a straight line that is fitted to the measured shifts of 7 sites. So few sites make the known error itself unsure, and five of them are complex ions, which we calculated in salts of our own choice."]}, "run_times": {"this_property": ["r²SCAN single point with electric field gradients (3 atoms, 30,375 k-points, spin-polarised): 1.8 min on 16 vCPUs (Intel Xeon).", "r²SCAN single point with electric field gradients on a coarser k-mesh as a check (3 atoms, 11,664 k-points, spin-polarised): 2.2 min on 16 vCPUs (Intel Xeon).", "r²SCAN single point (3 atoms, 6,000 k-points, spin-polarised): 56 s on 16 vCPUs (AMD EPYC).", "Together these used 79 vCPU-minutes."]}}